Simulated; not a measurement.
{"formula": "C18H20N2O6S2", "space_group": "C2", "property": "band gap", "method": {"name": "HSE06, without phonons or spin–orbit coupling, but for the values that name the coupling", "program": "dft", "known_error": "In our tests on crystals of molecules or rare-gas atoms, HSE06's gap was 2 to 4.6 eV narrower than our G₀W₀'s and 3.8 narrower than one measured band gap, though 0.3 above one edge of absorption."}, "notes": ["Coordinates of k are in the reciprocal axes of the conventional cell."], "values": {"band_gap_eV": 4.16, "gap_type": "indirect, but nearly direct", "valence_top_at": "zone-boundary point k = (0, 0, 0.5)", "conduction_bottom_at": "zone-boundary point k = (1, 0, −0.5)", "least_direct_gap_eV": 4.17, "least_direct_gap_at": "zone-boundary point k = (1, 0, −0.5)", "band_gap_with_spin_orbit_eV": 4.16}, "structure": {"cell": {"a": 16.733, "b": 7.613, "c": 7.427, "beta": 107.44}, "sites": [["C", "4c", 0.037, 0.0212, 0.3494], ["C", "4c", 0.0502, 0.9505, 0.6738], ["C", "4c", 0.1175, 0.9848, 0.8596], ["C", "4c", 0.1578, 0.522, 0.1835], ["C", "4c", 0.175, 0.0547, 0.6085], ["C", "4c", 0.1789, 0.5, 0.3701], ["C", "4c", 0.1967, 0.9634, 0.8006], ["C", "4c", 0.22, 0.5318, 0.0739], ["C", "4c", 0.2327, 0.9844, 0.5018], ["H", "4c", 0.0922, 0.5325, 0.1016], ["H", "4c", 0.11, 0.1193, 0.9042], ["H", "4c", 0.1128, 0.896, 0.9712], ["H", "4c", 0.1307, 0.4963, 0.4409], ["H", "4c", 0.1673, 0.0911, 0.2661], ["H", "4c", 0.1828, 0.1974, 0.6256], ["H", "4c", 0.2053, 0.8237, 0.7756], ["H", "4c", 0.2159, 0.4812, 0.8147], ["H", "4c", 0.2166, 0.8455, 0.468], ["H", "4c", 0.2279, 0.6696, 0.0382], ["O", "4c", 0.0607, 0.0713, 0.2167], ["O", "4c", 0.1899, 0.4317, 0.9052], ["O", "4c", 0.2277, 0.0786, 0.3322], ["N", "4c", 0.085, 1.0153, 0.5315], ["S", "4c", 0.0289, 0.7043, 0.6445]], "relaxed_in": "r²SCAN+rVV10", "starting_structure": "a measured one from the Crystallography Open Database"}, "ground_state": {"method": "r²SCAN+rVV10", "program": "dft", "energy_above_hull_meV_per_atom": 233, "band_gap_eV": 3.12, "magnetic_order": "none"}, "notes_on_the_results": {"notes": ["Spin–orbit coupling doesn't change the gap in r²SCAN on this structure, and so is taken not to change HSE06's.", "The remaining notes are on the crystal's structure and ground state.", "Its volume ends 8% smaller and its cell's b ends 7% shorter than in the measured structure from which it began. The calculation leaves out thermal and zero-point expansion."]}, "run_times": {"this_property": ["HSE06 single point with band energies (48 atoms, 15 k-points, bands at 6 k-points): 28 s on 16 vCPUs (AMD EPYC).", "r²SCAN single point, 2 runs (48 atoms): 5 s (24 k-points) and 27 s (84 k-points) on 16 vCPUs.", "r²SCAN single point with band energies, 3 runs (48 atoms, 24 k-points): from 7 s (bands at 11 k-points) to 26 s (bands at 63 k-points) on 16 vCPUs (AMD EPYC), summing to 54 s.", "r²SCAN+SOC single point with band energies (48 atoms, 24 k-points, with a search for the band edges over many further k-points): 80 s on 16 vCPUs (AMD EPYC).", "Together these used 52 vCPU-minutes.", "Of these, the runs added for a study of the band edges with spin–orbit coupling (methods run: r²SCAN, r²SCAN+SOC) used 44 vCPU-minutes.", "A calculation may also rest on runs that weren't added for it."]}}